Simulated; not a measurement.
{"formula": "ZnH4C4O4", "space_group": "C2", "property": "electric field gradients and quadrupole couplings", "method": {"name": "r²SCAN", "program": "dft", "known_error": "In our tests on 74 crystals, 83 quadrupole couplings of various elements lay typically 10% from the measured ones, and within 25% four times in five, though small ones can be far off."}, "notes": ["The gradients are for atoms at rest. Vzz is the tensor's principal value of largest size. A coupling is the size of eQVzz/h, for the isotope's tabulated quadrupole moment Q (Stone, IAEA, INDC(NDS)-0833, 2021). A site's number counts its element's sites in the structure's order.", "Our tests had no ²H. Where water or a CH₃, NH₃ or NH₄ group turns, a measured coupling is an average, and can be far smaller.", "The remaining notes are on the crystal's structure and ground state.", "The gap in r²SCAN is typically 20 to 30% too narrow, by our tests."], "caution": "Some of these results are doubtful; see the notes after them.", "structure": {"cell": {"a": 7.554, "b": 6.092, "c": 6.262, "beta": 108.68}, "sites": [["Zn", "2a", 0, 0, 0], ["H", "4c", 0.1202, 0.3458, 0.683], ["H", "4c", 0.2057, 0.5069, 0.5085], ["C", "4c", 0.0963, 0.4992, 0.5873], ["C", "4c", 0.1301, 0.681, 0.759], ["O", "4c", 0.0042, 0.808, 0.2503], ["O", "4c", 0.2116, 0.2015, 0.0916]], "relaxed_in": "r²SCAN", "starting_structure": "a measured one from the Crystallography Open Database"}, "values": {"sites": {"Zn": {"Vzz_1e21_V_per_m2": 0.93, "asymmetry": 0.62, "Vzz_axis": "at 46° to its shortest bond (to O)", "isotope": "67Zn", "quadrupole_coupling_size_MHz": 2.75, "highest_NQR_line_MHz": 0.775}, "H1": {"Vzz_1e21_V_per_m2": 2.71, "asymmetry": 0.05, "isotope": "2H", "quadrupole_coupling_size_MHz": 0.187, "highest_NQR_line_MHz": 0.143}, "H2": {"Vzz_1e21_V_per_m2": 2.77, "asymmetry": 0.06, "isotope": "2H", "quadrupole_coupling_size_MHz": 0.191, "highest_NQR_line_MHz": 0.146}, "C1": {"Vzz_1e21_V_per_m2": 0.96, "asymmetry": 0.43}, "C2": {"Vzz_1e21_V_per_m2": 4.21, "asymmetry": 0.52}, "O1": {"Vzz_1e21_V_per_m2": -11.1, "asymmetry": 0.88, "isotope": "17O", "quadrupole_coupling_size_MHz": 6.85, "highest_NQR_line_MHz": 1.85}, "O2": {"Vzz_1e21_V_per_m2": 11.1, "asymmetry": 0.96, "isotope": "17O", "quadrupole_coupling_size_MHz": 6.86, "highest_NQR_line_MHz": 1.83}}}, "ground_state": {"method": "r²SCAN", "program": "dft", "energy_above_hull_meV_per_atom": 102, "magnetic_order": "none"}, "notes_on_the_results": {"notes": ["Where the asymmetry is near 1, Vzz's sign and axis say little."]}, "run_times": {"this_property": ["r²SCAN single point with electric field gradients (13 atoms, 288 k-points): 18 s on 4 vCPUs (AMD EPYC)."]}}